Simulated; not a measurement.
{"formula": "C15H13BrO4", "space_group": "P-1", "property": "electric field gradients and quadrupole couplings", "method": {"name": "r²SCAN+rVV10", "program": "dft", "known_error": "In our tests on 74 crystals, 83 quadrupole couplings of various elements lay typically 10% from the measured ones, and within 25% four times in five, though small ones can be far off."}, "notes": ["The gradients are for atoms at rest. Vzz is the tensor's principal value of largest size. A coupling is the size of eQVzz/h, for the isotope's tabulated quadrupole moment Q (Stone, IAEA, INDC(NDS)-0833, 2021). A site's number counts its element's sites in the structure's order.", "Our tests had no ²H. Where water or a CH₃, NH₃ or NH₄ group turns, a measured coupling is an average, and can be far smaller.", "The remaining notes are on the crystal's structure and ground state.", "In a crystal of molecules, the gap in r²SCAN+rVV10 was typically 35 to 45% narrower than by G₀W₀ in our tests."], "caution": "Some of these results are doubtful; see the notes after them.", "values": {"sites": {"C1": {"Vzz_1e21_V_per_m2": -3.87, "asymmetry": 0.71}, "C2": {"Vzz_1e21_V_per_m2": 2.15, "asymmetry": 0.4}, "C3": {"Vzz_1e21_V_per_m2": -3.79, "asymmetry": 0.66}, "C4": {"Vzz_1e21_V_per_m2": 3.06, "asymmetry": 0.07}, "C5": {"Vzz_1e21_V_per_m2": 5.06, "asymmetry": 0.05}, "C6": {"Vzz_1e21_V_per_m2": -0.93, "asymmetry": 0.94}, "C7": {"Vzz_1e21_V_per_m2": 0.81, "asymmetry": 0.61}, "C8": {"Vzz_1e21_V_per_m2": 1.83, "asymmetry": 0.56}, "C9": {"Vzz_1e21_V_per_m2": 2.58, "asymmetry": 0.16}, "C10": {"Vzz_1e21_V_per_m2": 2.59, "asymmetry": 0.37}, "C11": {"Vzz_1e21_V_per_m2": -1.11, "asymmetry": 0.87}, "C12": {"Vzz_1e21_V_per_m2": 3.26, "asymmetry": 0.97}, "C13": {"Vzz_1e21_V_per_m2": -1.26, "asymmetry": 0.52}, "C14": {"Vzz_1e21_V_per_m2": 3.03, "asymmetry": 0.18}, "C15": {"Vzz_1e21_V_per_m2": -3.59, "asymmetry": 0.96}, "H1": {"Vzz_1e21_V_per_m2": 2.87, "asymmetry": 0.07, "isotope": "2H", "quadrupole_coupling_size_MHz": 0.198, "highest_NQR_line_MHz": 0.152}, "H2": {"Vzz_1e21_V_per_m2": 2.76, "asymmetry": 0.08, "isotope": "2H", "quadrupole_coupling_size_MHz": 0.19, "highest_NQR_line_MHz": 0.147}, "H3": {"Vzz_1e21_V_per_m2": 2.8, "asymmetry": 0.08, "isotope": "2H", "quadrupole_coupling_size_MHz": 0.194, "highest_NQR_line_MHz": 0.149}, "H4": {"Vzz_1e21_V_per_m2": 2.7, "asymmetry": 0.02, "isotope": "2H", "quadrupole_coupling_size_MHz": 0.187, "highest_NQR_line_MHz": 0.141}, "H5": {"Vzz_1e21_V_per_m2": 2.78, "asymmetry": 0.1, "isotope": "2H", "quadrupole_coupling_size_MHz": 0.192, "highest_NQR_line_MHz": 0.149}, "H6": {"Vzz_1e21_V_per_m2": 2.92, "asymmetry": 0.07, "isotope": "2H", "quadrupole_coupling_size_MHz": 0.202, "highest_NQR_line_MHz": 0.155}, "H7": {"Vzz_1e21_V_per_m2": 2.62, "asymmetry": 0.01, "isotope": "2H", "quadrupole_coupling_size_MHz": 0.181, "highest_NQR_line_MHz": 0.136}, "H8": {"Vzz_1e21_V_per_m2": 2.73, "asymmetry": 0.05, "isotope": "2H", "quadrupole_coupling_size_MHz": 0.189, "highest_NQR_line_MHz": 0.144}, "H9": {"Vzz_1e21_V_per_m2": 2.67, "asymmetry": 0.01, "isotope": "2H", "quadrupole_coupling_size_MHz": 0.185, "highest_NQR_line_MHz": 0.139}, "H10": {"Vzz_1e21_V_per_m2": 2.68, "asymmetry": 0.04, "isotope": "2H", "quadrupole_coupling_size_MHz": 0.185, "highest_NQR_line_MHz": 0.14}, "H11": {"Vzz_1e21_V_per_m2": 2.89, "asymmetry": 0.07, "isotope": "2H", "quadrupole_coupling_size_MHz": 0.2, "highest_NQR_line_MHz": 0.154}, "H12": {"Vzz_1e21_V_per_m2": 2.82, "asymmetry": 0.08, "isotope": "2H", "quadrupole_coupling_size_MHz": 0.195, "highest_NQR_line_MHz": 0.15}, "H13": {"Vzz_1e21_V_per_m2": 2.54, "asymmetry": 0.02, "isotope": "2H", "quadrupole_coupling_size_MHz": 0.176, "highest_NQR_line_MHz": 0.133}, "O1": {"Vzz_1e21_V_per_m2": 15.4, "asymmetry": 0.3, "isotope": "17O", "quadrupole_coupling_size_MHz": 9.56, "highest_NQR_line_MHz": 2.82}, "O2": {"Vzz_1e21_V_per_m2": -15.2, "asymmetry": 0.11, "isotope": "17O", "quadrupole_coupling_size_MHz": 9.42, "highest_NQR_line_MHz": 2.82}, "O3": {"Vzz_1e21_V_per_m2": -15.0, "asymmetry": 0.04, "isotope": "17O", "quadrupole_coupling_size_MHz": 9.27, "highest_NQR_line_MHz": 2.78}, "O4": {"Vzz_1e21_V_per_m2": 15.4, "asymmetry": 0.4, "isotope": "17O", "quadrupole_coupling_size_MHz": 9.53, "highest_NQR_line_MHz": 2.78}, "Br": {"Vzz_1e21_V_per_m2": 72.6, "asymmetry": 0.12, "Vzz_axis": "towards a neighbouring C", "isotope": "79Br", "quadrupole_coupling_size_MHz": 542, "highest_NQR_line_MHz": 272}}}, "structure": {"cell": {"a": 6.592, "b": 7.932, "c": 13.235, "alpha": 101.82, "beta": 93.09, "gamma": 109.53}, "sites": [["C", "2i", 0.0133, 0.0645, 0.2322], ["C", "2i", 0.0664, 0.2654, 0.0115], ["C", "2i", 0.0427, 0.8473, 0.0841], ["C", "2i", 0.0485, 0.6611, 0.9185], ["C", "2i", 0.1221, 0.4519, 0.6604], ["C", "2i", 0.2543, 0.1105, 0.4355], ["C", "2i", 0.2593, 0.1466, 0.252], ["C", "2i", 0.2619, 0.8855, 0.1128], ["C", "2i", 0.2698, 0.7009, 0.9441], ["C", "2i", 0.3042, 0.9394, 0.3966], ["C", "2i", 0.3287, 0.2464, 0.367], ["C", "2i", 0.3583, 0.8965, 0.3017], ["C", "2i", 0.3681, 1.0037, 0.2191], ["C", "2i", 0.3748, 0.812, 0.0408], ["C", "2i", 0.4294, 0.6467, 0.6069], ["H", "2i", -0.0365, 0.572, 0.8441], ["H", "2i", 0.0145, 0.5262, 0.6481], ["H", "2i", 0.0885, 0.3904, 0.7267], ["H", "2i", 0.0799, 0.0765, 0.4388], ["H", "2i", 0.1059, 0.3465, 0.5902], ["H", "2i", 0.2392, 0.296, 0.0291], ["H", "2i", 0.2545, 0.3517, 0.3854], ["H", "2i", 0.302, 0.8512, 0.4496], ["H", "2i", 0.3049, 0.2459, 0.203], ["H", "2i", 0.3356, 0.1746, 0.5153], ["H", "2i", 0.359, 0.6442, 0.8885], ["H", "2i", 0.4531, 0.1556, 0.9376], ["H", "2i", 0.4601, 0.9244, 0.7856], ["O", "2i", 0.081, 0.083, 0.8494], ["O", "2i", 0.1043, 0.8759, 0.7168], ["O", "2i", 0.3258, 0.6169, 0.5228], ["O", "2i", 0.3439, 0.5777, 0.6855], ["Br", "2i", 0.4497, 0.6892, 0.2677]], "relaxed_in": "r²SCAN+rVV10", "starting_structure": "a measured one from the Crystallography Open Database"}, "ground_state": {"method": "r²SCAN+rVV10", "program": "dft", "energy_above_hull_meV_per_atom": 230, "magnetic_order": "none"}, "notes_on_the_results": {"notes": ["By Löwdin's projections, Br's p orbital along the axis of Vzz holds 1.22 electrons, and the two across it 1.94 each on average. These counts move charge from anions to cations, so they compare only between sites with like neighbours, and to about 0.03 electron. In our tests such counts followed large changes of a gradient, but not always those of about 10%.", "Where the asymmetry is near 1, Vzz's sign and axis say little.", "The remaining notes are on the crystal's structure and ground state.", "Its volume ends 6% smaller than in the measured structure from which it began. The calculation leaves out thermal and zero-point expansion."]}, "run_times": {"this_property": ["r²SCAN+rVV10 single point with electric field gradients (66 atoms, 80 k-points): 34 s on 16 vCPUs (Intel Xeon).", "r²SCAN+rVV10 single point (66 atoms, 80 k-points): 43 s on 16 vCPUs (Intel Xeon).", "Together these used 21 vCPU-minutes."]}}